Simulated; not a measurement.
{"formula": "KTl3(CO3)4", "space_group": "R32", "property": "plasma frequency and Fermi velocity", "method": {"name": "r²SCAN", "program": "The DFT code and BoltzTraP2 26.3.1", "known_error": "In our tests on 28 metals, its plasma frequencies missed the measured ones by 13% in the median and were mostly too high, most of all in the magnets Fe and FeSn, at 1.7 and 2.6 times the measured."}, "notes": ["BoltzTraP2 interpolated the bands from 94 irreducible k-points. The sums over the Fermi surface are at 300 K, without spin–orbit coupling. The plasma frequency is Drude's, unscreened. All electrons are taken to have one mean free path λ, which isn't calculated. Correlations that make electrons heavier are left out."], "values": {"plasma_frequency_eV": 1.77, "rms_fermi_velocity_1e5_m_per_s": 2.76, "resistivity_times_mean_free_path_1e-16_ohm_m2": 44.9, "lowest_plasma_frequency_eV": 1.59, "highest_plasma_frequency_eV": 2.09, "resistivity_times_mean_free_path_along_best_axis_1e-16_ohm_m2": 31.6, "resistivity_times_mean_free_path_along_worst_axis_1e-16_ohm_m2": 56.8}, "structure": {"cell": {"a": 10.382, "c": 8.948}, "sites": [["K", "3a", 0, 0, 0], ["Tl", "9d", 0.5149, 0, 0], ["C", "3b", 0, 0, 0.5], ["C", "9e", 0.4853, 0, 0.5], ["O", "9e", 0.6118, 0, 0.5], ["O", "9e", 0.8759, 0, 0.5], ["O", "18f", 0.0338, 0.2101, 0.8081]], "relaxed_in": "r²SCAN", "starting_structure": "a calculated one from the Alexandria database"}, "ground_state": {"method": "r²SCAN", "program": "dft", "energy_above_hull_meV_per_atom": 88, "magnetic_order": "none"}, "notes_on_the_results": {"notes": ["The plasma frequency is 1.59 eV in the ab plane and 2.09 along c, with a root mean square of 1.77. On their own k-mesh, these sums have 0.22 states per eV and atom at the Fermi level.", "The resistivity times λ is 56.8 × 10⁻¹⁶ Ω m² in the ab plane and 31.6 along c, with a harmonic mean of 44.9.", "The remaining notes are on the crystal's structure and ground state.", "The ground state's Fermi level lies about 1.1 eV above a gap of about 0.5 eV, with 2 electrons between them for every 20 atoms."]}, "run_times": {"this_property": ["r²SCAN single point with band energies, 3 runs (20 atoms, 160 k-points): from 20 s (bands at 44 k-points) to 54 s (bands at 320 k-points) on 16 vCPUs (Intel Xeon), summing to 95 s.", "BoltzTraP2, band interpolation and Boltzmann transport, 2 runs (20 atoms, 3 bands): 3 s (44 irreducible k-points) and 3 s (94 irreducible k-points) on 4 vCPUs (AMD EPYC).", "Together these used 26 vCPU-minutes."]}}